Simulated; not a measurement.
{"formula": "LaHf2Co9", "space_group": "R-3m", "property": "plasma frequency and Fermi velocity", "method": {"name": "r²SCAN", "program": "The DFT code and BoltzTraP2 26.3.1", "known_error": "In our tests on 28 metals, its plasma frequencies missed the measured ones by 13% in the median and were mostly too high, most of all in the magnets Fe and FeSn, at 1.7 and 2.6 times the measured."}, "notes": ["BoltzTraP2 interpolated the bands from 2480 irreducible k-points. The sums over the Fermi surface are at 300 K, without spin–orbit coupling. The plasma frequency is Drude's, unscreened. All electrons are taken to have one mean free path λ, which isn't calculated. Correlations that make electrons heavier are left out.", "These are the figures of the magnetic order that is given, and can change much with that order.", "The remaining notes are on the crystal's structure and ground state.", "r²SCAN puts the magnetic metals Cr, Fe and Co too low in energy beside many of their compounds, so one that has been made can seem unstable, most of all where that element is among its competing phases.", "r²SCAN can give a metal moments that are too large, or that the real one lacks, and can choose the wrong order."], "values": {"plasma_frequency_eV": 2.7, "rms_fermi_velocity_1e5_m_per_s": 2.07, "resistivity_times_mean_free_path_1e-16_ohm_m2": 17.1, "lowest_plasma_frequency_eV": 2.61, "highest_plasma_frequency_eV": 2.86, "resistivity_times_mean_free_path_along_best_axis_1e-16_ohm_m2": 16.1, "resistivity_times_mean_free_path_along_worst_axis_1e-16_ohm_m2": 17.6, "spin_polarisation_of_current_percent": 48}, "structure": {"cell": {"a": 4.965, "c": 23.567}, "sites": [["La", "3a", 0, 0, 0], ["Hf", "6c", 0, 0, 0.1425], ["Co", "3b", 0, 0, 0.5], ["Co", "6c", 0, 0, 0.329], ["Co", "18h", 0.1658, 0.8342, 0.2469]], "relaxed_in": "r²SCAN", "starting_structure": "a calculated one from the Alexandria database"}, "ground_state": {"method": "r²SCAN", "program": "dft", "energy_above_hull_meV_per_atom": 80, "magnetic_order": "ferromagnetic"}, "notes_on_the_results": {"notes": ["The plasma frequency is 2.61 eV in the ab plane and 2.86 along c, with a root mean square of 2.70.", "The resistivity times λ is 17.6 × 10⁻¹⁶ Ω m² in the ab plane and 16.1 along c, with a harmonic mean of 17.1.", "The mean plasma frequency is 2.32 eV for the majority spin and 1.37 eV for the minority spin, which add in squares. In these sums the two spins have 0.26 and 0.64 states per eV and atom, with root-mean-square velocities of 3.30 and 1.25 × 10⁵ m/s. With one relaxation time, the current's spin polarisation is 48%, in favour of the majority spin."]}, "run_times": {"this_property": ["r²SCAN single point with band energies, 18 runs (12 atoms, 500 k-points, spin-polarised): from 25 s (bands at 58 k-points) to 66 s (bands at 320 k-points) on 16 vCPUs (AMD EPYC), summing to 13 min.", "BoltzTraP2, band interpolation and Boltzmann transport, 5 runs (12 atoms, 23 bands): from 7 s (58 irreducible k-points) to 48 s (2,480 irreducible k-points) on 4 vCPUs (AMD EPYC), summing to 83 s.", "Together these used 3.5 vCPU-hours."]}}